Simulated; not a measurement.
{"formula": "W2MoS6", "space_group": "P3m1", "property": "spin–orbit splittings at the band edges", "method": {"name": "r²SCAN with spin–orbit coupling", "program": "dft", "known_error": "In our tests on 11 semiconductors with no atom heavier than tellurium, r²SCAN's split-off energies were typically 5% under the measured ones (in Carrier and Wei, arXiv:cond-mat/0403409), while its gaps are usually too narrow, and its spin splittings have had only one test against measurement (Sakano et al., arXiv:1205.3005)."}, "notes": ["The bands, and so the gap, were made self-consistent with spin–orbit coupling, with no atom moved.", "Coordinates of k are in the reciprocal axes of the conventional cell."], "caution": "The crystal's structure or ground state is in some doubt; see the notes after the results.", "values": {"r²SCAN_gap_without_the_coupling_eV": 1.02, "r²SCAN_gap_with_the_coupling_eV": 1.0, "valence_top_at": "A", "conduction_bottom_at": "near k = (0.33, 0.33, 0.02)", "valence_spin_splitting_meV": 0, "valence_spin_splitting_coefficient_α_eV_Å": "under 0.05", "conduction_spin_splitting_meV": 3}, "structure": {"cell": {"a": 3.17, "c": 19.295}, "sites": [["W", "1a", 0, 0, 0], ["W", "1b", "1/3", "2/3", 0.3237], ["Mo", "1a", 0, 0, 0.6467], ["S", "1a", 0, 0, 0.2427], ["S", "1a", 0, 0, 0.4047], ["S", "1b", "1/3", "2/3", 0.081], ["S", "1b", "1/3", "2/3", 0.566], ["S", "1b", "1/3", "2/3", 0.7274], ["S", "1b", "1/3", "2/3", 0.919]], "relaxed_in": "r²SCAN+rVV10", "starting_structure": "a calculated one from the Alexandria database"}, "ground_state": {"method": "r²SCAN+rVV10", "program": "dft", "energy_above_hull_meV_per_atom": 8, "magnetic_order": "none"}, "notes_on_the_results": {"notes": ["Without the coupling, neither edge is a threefold level that lies clear of the other bands, so no split-off energy is given.", "Spins at the valence edge: the band's two branches lie within 1 meV of each other. Near A they have no splitting that is linear in k, or one with a coefficient under 0.05 eV Å. The fit gives about 0.006, which is too small to be resolved here.", "Spins at the conduction edge: the band's two branches lie 2.9 meV apart. The edge is a valley away from the k-points at which time reversal makes them meet, so it has no linear coefficient.", "The remaining notes are on the crystal's structure and ground state.", "At its size, the gap in r²SCAN+rVV10 is typically 20 to 40% too narrow, by our tests, and can be under half the real one."]}, "run_times": {"this_property": ["r²SCAN single point, 2 runs (9 atoms): 13 s (98 k-points) and 17 s (288 k-points) on 4 vCPUs (AMD EPYC).", "r²SCAN single point with band energies, 2 runs (9 atoms, 98 k-points): 8 s (bands at 16 k-points) and 17 s (bands at 72 k-points) on 4 vCPUs (AMD EPYC).", "r²SCAN+SOC single point with band energies (9 atoms, 98 k-points, with a search for the band edges over many further k-points): 17 s on 16 vCPUs (AMD EPYC).", "Together these used 8.2 vCPU-minutes."]}}